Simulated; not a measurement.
{"formula": "Ca2CoSn8", "space_group": "P4/mmm", "property": "relaxed structure and formation energy", "method": {"name": "r²SCAN", "program": "dft", "known_error": "On magnetic metals in our tests, it missed measured formation enthalpies by 0.08 eV per atom and volumes by 2% on average. Its competing phases and elements may have used any of our builds. Put on one zero, their energies agreed within 0.13 meV per atom in nine of ten, but about one magnetic run in fifty ended in another state."}, "notes": ["A learned potential took the relaxation's first steps, and DFT finished it. No distortion of lower symmetry was looked for, except any that an order of spins or orbitals brings, so the crystal may be unstable against one.", "The values with spin–orbit coupling rest on a further run, with no atom moved and the spins started along c. All the others leave it out.", "The hull is built from a list of measured and predicted phases of these elements, in the same method. Most of those were relaxed by a learned potential and then loosely by DFT, which in a few left the potential's cell as it was.", "In our tests the cohesive energies of 22 transition metals missed by 0.4 eV per atom on average, and a compound carries its elements' errors in proportion.", "The states at the Fermi level are averaged over about 0.1 eV.", "A label such as Sn1 counts that element's sites, in the structure's order.", "The formation energy is relative to fcc Ca, ferromagnetic fcc Co (lower in r²SCAN than its usual form) and grey Sn.", "Our list of phases has no other structure of this formula, so none was compared.", "r²SCAN puts the magnetic metals Cr, Fe and Co too low in energy beside many of their compounds, so one that has been made can seem unstable, most of all where that element is among its competing phases. In our tests, the formation energies of CoSb, Co₂P, Zr₂Co, HfCo₂, FeGe, FeSi and Cr₃Si lay about 0.1 to 0.2 eV per atom above measured ones, but those of Pt's alloys with Cr or Fe (CrPt₃, FePt, FePt₃ and Fe₃Pt) lay about as far below. r²SCAN puts grey tin, the reference for Sn, about 0.1 eV per atom too far below white tin, the metal (against the real difference in Mehl et al., arXiv:2010.07168). So a metal's formation energy can be about 0.1 eV too high for each Sn atom, as our fit to measured intermetallics also finds, with a wide scatter. That changes its energy above the hull only where elemental Sn is a competing phase."], "caution": "Some of these results are doubtful; see the notes after them.", "structure": {"cell": {"a": 4.629, "c": 12.587}, "sites": [["Ca", "2g", 0, 0, 0.3036], ["Co", "1a", 0, 0, 0], ["Sn", "2e", 0, 0.5, 0.5], ["Sn", "2h", 0.5, 0.5, 0.3066], ["Sn", "4i", 0, 0.5, 0.1166]], "relaxed_in": "r²SCAN", "before_relaxation": {"source": "a calculated one from the Alexandria database", "space_group": "P4/mmm", "cell": {"a": 4.663, "c": 12.642}, "sites": [["Ca", "2g", 0, 0, 0.3039], ["Co", "1a", 0, 0, 0], ["Sn", "2e", 0, 0.5, 0.5], ["Sn", "2h", 0.5, 0.5, 0.3067], ["Sn", "4i", 0, 0.5, 0.117]]}}, "values": {"formation_energy_eV_per_atom": -0.205, "energy_above_hull_meV_per_atom": 94, "cohesive_energy_eV_per_atom": 3.38, "band_gap_eV": 0.0, "states_at_fermi_level_per_eV_per_atom": 0.32, "unenhanced_sommerfeld_coefficient_mJ_per_K2_per_mol_of_atoms": 0.76, "density_g_per_cm3": 6.7, "volume_Å3_per_atom": 24.51, "magnetic_order": "antiferromagnetic", "kind_of_order_is_decided_in_this_method": false, "net_moment_μB_per_formula_unit": 0.0, "formation_energy_with_spin_orbit_eV_per_atom": -0.203, "band_gap_with_spin_orbit_eV": 0.0, "states_at_fermi_level_with_spin_orbit_per_eV_per_atom": 0.32, "dimensions_of_bonding": 3, "is_polar": false, "nearest_neighbours_Å": {"Co–Sn": 2.74, "Sn–Sn": 2.94, "Ca–Sn": 3.27}, "neighbours": {"Ca": "12 Sn (4 at 3.27, 4 at 3.30 and 4 at 3.39 Å)", "Co": "8 Sn at 2.74 Å [cube]", "Sn1": "8 Sn (4 at 3.27 and 4 at 3.36 Å) and 4 Ca at 3.39 Å", "Sn2": "4 Ca at 3.27 Å and 8 Sn (4 at 3.33 and 4 at 3.36 Å) [cuboctahedron]", "Sn3": "2 Co at 2.74 Å, 7 Sn (1 at 2.94, 4 at 3.27 and 2 at 3.33 Å) and 2 Ca at 3.30 Å"}, "shortest_distances_of_other_pairs_Å": {"Ca–Co": 3.82}, "lowest_mixture_of_other_formulas": [{"formula": "CaSn2", "space_group": "R-3m", "share_of_atoms": 0.545, "formation_energy_eV_per_atom": -0.548, "structure_is_by_analogy": true}, {"formula": "Sn", "share_of_atoms": 0.364}, {"formula": "Co", "share_of_atoms": 0.091}], "energy_above_that_mixture_meV_per_atom": 94}, "notes_on_the_results": {"notes": ["The magnetic order is undecided, since the lowest states are too close to rank with confidence. Only some starts reach its moments, and DFT often gives such a metal moments that the real one lacks, so this one's may not be real."]}, "run_times": {"relaxation_and_ground_state": ["The learned potential PET-OMat, first guess at the structure, which DFT may not use (11 atoms): 11 s on 4 vCPUs (AMD EPYC).", "r²SCAN single point, 7 runs (11 atoms): from 7 s (32 k-points, spin-polarised) to 23 s (128 k-points, spin-polarised, light settings) on 4 vCPUs (AMD EPYC), summing to 1.8 min.", "r²SCAN single point, 10 runs (spin-polarised): from 14 s (22 atoms, 64 k-points, light settings) to 39 s (22 atoms, 196 k-points) on 16 vCPUs (AMD EPYC), summing to 4.2 min.", "r²SCAN relaxation, 5 runs: from 8 s (11 atoms, 128 k-points, 2 steps) to 65 s (22 atoms, 196 k-points, spin-polarised, 4 steps) on 16 vCPUs (AMD EPYC), summing to 2.4 min.", "r²SCAN single point with band energies (22 atoms, 196 k-points, bands at 62 k-points, spin-polarised): 66 s on 16 vCPUs (AMD EPYC).", "r²SCAN single point with density of states (22 atoms, 50 k-points, 400-point k-mesh for the density of states, spin-polarised): 38 s on 16 vCPUs (AMD EPYC).", "r²SCAN+SOC single point with density of states (22 atoms, 50 k-points, 400-point k-mesh for the density of states): 2.3 min on 16 vCPUs (AMD EPYC).", "Together these used 3.0 vCPU-hours."]}}